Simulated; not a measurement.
{"formula": "La4CoRh", "space_group": "C2/m", "property": "a calculation that gave no result", "of": {"calculation": "magnetocrystalline anisotropy", "settings": {"functional": "r2SCAN", "self-consistent": false}}, "method": {"name": "magnetocrystalline anisotropy, for the crystal as relaxed in r²SCAN", "program": "dft"}, "notes": ["The remaining notes are on the crystal's structure and ground state.", "r²SCAN puts the magnetic metals Cr, Fe and Co too low in energy beside many of their compounds, so one that has been made can seem unstable, most of all where that element is among its competing phases."], "caution": "The crystal's structure or ground state is in some doubt; see the notes after the results.", "structure": {"cell": {"a": 12.442, "b": 4.2, "c": 7.253, "beta": 101.31}, "sites": [["La", "4i", 0.1203, 0, 0.3639], ["La", "4i", 0.3816, 0, 0.1177], ["Co", "2a", 0, 0, 0], ["Rh", "2d", 0, 0.5, 0.5]], "relaxed_in": "r²SCAN", "starting_structure": "a calculated one from the Alexandria database"}, "ground_state": {"method": "r²SCAN", "program": "dft", "energy_above_hull_meV_per_atom": 62, "magnetic_order": "ferromagnetic"}, "notes_on_the_results": {"notes": ["The anisotropy is not settled, since the spins' response to spin–orbit coupling could not be solved.", "The remaining notes are on the crystal's structure and ground state.", "DFT often gives a metal weak moments that the real one lacks, so this one's may not be real."]}, "run_times": {"this_calculation": ["r²SCAN single point with force-theorem magnetic anisotropy, stopped by an error, 2 runs (6 atoms, 225 k-points, spin-polarised): 58 s to 2.4 min each on 16 vCPUs (AMD EPYC)."]}}